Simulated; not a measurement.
{"formula": "Y3AlO6", "space_group": "Cmc2_1", "property": "band gap under pressure", "method": {"name": "r²SCAN, from cells of slightly less and more volume with the shape and atoms relaxed, at 0 K", "program": "dft", "known_error": "In our tests of r²SCAN on nine mostly stiff crystals without moments, the gap's dE/d ln V was on average 1.0 eV from the measured one and its dE/dP 7 meV per GPa, though a soft crystal's error per GPa can be many times that."}, "notes": ["The remaining notes are on the crystal's structure and ground state.", "The gap in r²SCAN is typically 20 to 30% too narrow, by our tests."], "caution": "Some of these results are doubtful; see the notes after them.", "values": {"gap_slope_with_pressure_meV_per_GPa": 24.4, "gap_slope_with_log_volume_eV": -3.7, "least_direct_gap_slope_with_log_volume_eV": null, "hydrostatic_bulk_modulus_GPa": 151}, "structure": {"cell": {"a": 8.818, "b": 11.051, "c": 5.355}, "sites": [["Y", "4a", 0, 0.1032, 0], ["Y", "8b", 0.1927, 0.3941, 0.0447], ["Al", "4a", 0, 0.3056, 0.5813], ["O", "4a", 0, 0.2864, 0.2539], ["O", "4a", 0, 0.4548, 0.7065], ["O", "8b", 0.153, 0.238, 0.7453], ["O", "8b", 0.1605, 0.0157, 0.2738]], "relaxed_in": "r²SCAN", "starting_structure": "a calculated one from the Materials Project"}, "ground_state": {"method": "r²SCAN", "program": "dft", "energy_above_hull_meV_per_atom": 15, "band_gap_eV": 5.11, "magnetic_order": "none"}, "notes_on_the_results": {"notes": ["With 2% less and more volume (steps of 0.02 in ln V), and the shape and atoms relaxed, the pressure changes by +3.18 and −2.88 GPa, which is a bulk modulus of 151 GPa. Each 1% of volume changes a by 0.35%, b by 0.39% and c by 0.25%.", "The r²SCAN gap changes by +70 meV when squeezed and by −78 meV when stretched, so dE/d ln V is −3.70 eV and dE/dP is 24.4 meV per GPa.", "The least direct gap changes by +33 meV when squeezed and by −85 meV when stretched. Those make no single slope. The squeezed side alone gives a dE/d ln V of −1.67 eV and the stretched side −4.24, and neither counts as a result.", "The remaining notes are on the crystal's structure and ground state.", "Learned potentials relaxed some other structures of this formula and put them higher, and DFT didn't calculate them, so one may still be lower."]}, "run_times": {"this_property": ["r²SCAN relaxation in a fixed cell, 6 runs (20 atoms, 180 k-points): from 13 s (3 steps) to 29 s (5 steps) on 16 vCPUs (AMD EPYC), summing to 2.0 min.", "r²SCAN single point with band energies, 3 runs (20 atoms, 48 k-points, bands at 31 k-points): 22 s each on 4 vCPUs (AMD EPYC), summing to 66 s.", "Together these used 37 vCPU-minutes."]}}